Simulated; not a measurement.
{"material": "amorphous SiO₂/largely crystalline HfO₂ with an oxide layer of 75% Sn and 25% Ga", "family": "dipole layers between amorphous silica and largely crystalline hafnia", "design": {"dopant": "Sn", "codopant": "Ga", "share": 25}, "added_cations_1e14_per_cm2": {"Ga": 1.81, "Sn": 5.44}, "method": "Learned potentials made this structure. NEP89 quenched the two films, and PET-MAD relaxed them, and then, with every mass set to 25 u, melted the middle of the stack at 5000 K, held it at 3200 K for 4.5 ps, cooled it to 1400 K in 9 ps and then to 100 K, and relaxed it. r²SCAN at 500 eV (PAW, Γ point, dipole correction) then relaxed it for up to 12 steps, towards 0.12 eV/Å. Atoms tagged 0 stayed where the potentials put them, and those tagged 2 moved as one body. The undoped stacks' and crystalline oxides' values were calculated beforehand in the DFT code, with the same PAW files. A threshold shift is the vacuum step of a blank, which is the same stack with a layer of HfO₂, less this stack's.", "check_against_measurements": "This method missed its check: for six elements, differences between mean shifts were 0.32 V off, where 0.25 was allowed and predicting no change gives 0.44. That supports a large change's direction, and not its size. The other quantities are unchecked. No measured shift was compared for Ga. No measured shift was compared for Sn.", "limits": "There is no silicon channel, gate metal or fixed charge, and the layer was put at the interface by hand. The potentials have no explicit long-range electrostatics. PET-MAD's energies favour large dipoles more than r²SCAN's do, so it probably exaggerates differences between layers. The slab's free faces can set its gap. The melt's height is fixed by an assumed volume for each oxide, which the added thickness mostly repeats.", "note": "This is one small glass. Its step scatters from glass to glass by 0.6 to 1.2 V, depending on the layer, so only the mean of many is a prediction. A state's shares are as the DFT code divides it among the atoms, and another division would give other shares.", "zero_of_the_shifts": "The blank only adds HfO₂ to HfO₂, which should shift nothing, yet its vacuum step lies 0.26 ± 0.05 V from that of the stack with no layer, for an unknown cause. So the zero of these shifts is unsure by about that much, and those from the blank were mostly more negative than the measured ones.", "threshold_shift_of_all_cells_V": {"mean": 0.114, "standard_error": 0.069, "cells": 120, "mean_from_the_stack_with_no_layer": 0.375}, "r2SCAN": {"vacuum_step_hafnia_less_silica_eV": -1.407, "slab_gap_eV": 2.814, "highest_filled_state_shares": {"Si": 0.0, "O": 0.96, "Hf": 0.04, "Ga": 0.0, "Sn": 0.0}, "lowest_empty_state_shares": {"Si": 0.02, "O": 0.58, "Hf": 0.07, "Ga": 0.02, "Sn": 0.31}, "threshold_shift_V": -0.615, "largest_force_left_eV_per_angstrom": 0.064, "dopants": {"Ga": {"effective_coordination_number": 4.41, "oxygen_bond_angstrom": 1.872, "share_of_its_oxygens_on_Si": 0.22, "share_of_its_oxygens_on_Hf": 0.89}, "Sn": {"effective_coordination_number": 5.2, "oxygen_bond_angstrom": 2.025, "share_of_its_oxygens_on_Si": 0.3, "share_of_its_oxygens_on_Hf": 0.61}}, "Si_O_Si_bridges": 42, "oxygens_on_one_Si": 12, "O_O_bonds": 0}, "structure_from_the_learned_potentials": {"cell_angstrom": [10.5, 10.5, 29.0], "elements": "Si O Si O Si O Si Si O O O Si O Si O O O Si O O O O Si O Si O O O O Si O O O O O O Si Si Si Si Si O O O O O Si O O O O O O O O O Si O O O Si Si O O O Si O Si O O Si Si O O Hf Hf O O Hf O Hf O O O O Hf Hf O Hf O Hf O O Hf O O O O O Hf O Hf O O O O Hf O O O O Hf O O Hf O O Hf Hf O O Hf O Hf Hf O Hf O O O Hf O O O Hf O O O O O O Hf Hf O O Ga Sn O Sn O O O O Sn O O O O Sn Sn O O Sn O Ga O O", "tags": "01010000111111011111110110011001001011101000011110000010000101001101001012122112212112211222111221112121111122121111221112221212122122122212122211111111111111111111111", "positions_angstrom": [[3.743, 9.258, 7.211], [5.097, 3.773, 10.937], [0.996, 9.025, 6.369], [4.388, 1.284, 10.717], [5.669, 6.847, 7.377], [3.729, 0.395, 7.424], [1.188, 6.043, 6.05], [9.689, 3.949, 5.818], [8.71, 9.233, 12.471], [2.428, 7.314, 12.924], [9.157, 1.782, 13.173], [8.668, 0.976, 9.278], [1.342, 7.64, 10.279], [1.458, 4.113, 10.795], [6.398, 7.084, 8.802], [6.592, 7.708, 14.194], [2.892, 2.491, 13.375], [5.87, 6.285, 14.111], [0.239, 4.43, 9.779], [8.653, 9.969, 9.9], [5.812, 5.698, 12.614], [0.749, 3.604, 12.174], [3.985, 4.706, 6.171], [6.602, 1.489, 12.853], [1.302, 2.383, 13.064], [5.349, 4.508, 5.245], [6.988, 3.467, 7.079], [8.495, 1.905, 10.642], [9.947, 1.213, 17.026], [10.188, 5.199, 8.484], [9.614, 4.097, 7.446], [0.798, 9.33, 12.749], [8.946, 6.193, 8.769], [3.477, 3.138, 6.41], [2.108, 5.495, 11.268], [4.702, 2.614, 8.491], [6.341, 4.581, 11.554], [9.996, 8.436, 13.044], [4.207, 2.727, 10.06], [4.295, 1.884, 7.107], [7.993, 2.197, 12.168], [2.595, 9.152, 6.062], [4.532, 5.652, 7.422], [8.241, 4.316, 5.113], [0.747, 9.041, 7.98], [2.63, 3.206, 10.134], [1.439, 6.882, 11.717], [7.948, 7.605, 10.751], [10.417, 6.989, 12.381], [8.18, 1.117, 6.075], [0.695, 7.567, 5.703], [9.844, 1.242, 8.084], [0.072, 10.287, 5.881], [0.232, 5.026, 5.232], [1.708, 10.106, 10.23], [2.716, 5.594, 5.646], [6.854, 4.629, 5.928], [5.634, 1.477, 6.294], [7.288, 1.22, 8.486], [7.484, 3.725, 12.331], [9.772, 1.103, 6.433], [7.849, 9.167, 11.091], [5.046, 8.304, 6.874], [3.22, 8.6, 8.604], [7.152, 5.157, 10.309], [7.637, 6.513, 9.636], [6.85, 6.189, 6.437], [1.74, 8.824, 9.258], [0.929, 5.877, 7.661], [10.278, 2.436, 5.634], [1.802, 10.238, 11.843], [7.044, 1.832, 6.99], [5.669, 1.162, 16.925], [3.153, 3.065, 21.874], [2.674, 9.684, 19.794], [1.905, 6.557, 23.461], [6.008, 4.812, 23.884], [7.831, 0.242, 15.165], [1.344, 4.983, 17.331], [0.758, 4.808, 23.887], [1.905, 3.06, 23.46], [2.024, 7.766, 19.802], [8.403, 3.059, 21.875], [8.336, 6.667, 16.225], [9.11, 8.936, 17.148], [9.816, 8.308, 22.356], [7.155, 3.06, 23.461], [9.619, 4.164, 17.348], [1.304, 1.138, 17.76], [0.76, 8.308, 23.881], [4.567, 8.312, 22.356], [5.682, 10.061, 22.071], [4.344, 4.726, 20.268], [2.581, 7.172, 14.837], [4.673, 1.804, 20.039], [0.76, 1.31, 23.883], [8.402, 6.563, 21.874], [7.362, 9.639, 19.175], [2.746, 1.139, 16.331], [5.74, 8.712, 18.647], [3.201, 4.813, 23.833], [3.688, 6.451, 19.512], [0.431, 6.556, 22.071], [3.144, 6.076, 17.435], [9.873, 1.191, 19.877], [7.898, 2.917, 15.473], [9.31, 9.835, 19.034], [9.826, 8.288, 20.186], [0.433, 3.06, 22.07], [3.151, 10.059, 21.873], [0.144, 6.587, 17.963], [9.818, 4.808, 22.357], [6.277, 4.246, 17.538], [1.93, 5.156, 19.44], [9.467, 3.069, 19.202], [7.656, 2.557, 18.935], [8.452, 1.313, 23.832], [1.904, 10.058, 23.458], [7.676, 8.726, 15.554], [9.84, 4.796, 20.206], [3.269, 9.913, 12.421], [9.818, 1.31, 22.357], [6.009, 1.31, 23.886], [7.153, 6.561, 23.459], [2.963, 3.166, 19.765], [3.202, 8.31, 23.831], [0.372, 6.577, 19.885], [3.201, 1.312, 23.826], [4.42, 8.389, 20.238], [8.449, 4.811, 23.829], [4.567, 4.811, 22.357], [2.262, 1.211, 19.606], [8.452, 8.31, 23.833], [8.401, 10.062, 21.875], [4.578, 4.82, 16.496], [5.681, 3.06, 22.072], [3.152, 6.56, 21.874], [6.01, 8.313, 23.883], [1.142, 3.099, 18.375], [0.429, 10.059, 22.071], [9.657, 8.369, 14.646], [4.569, 1.31, 22.355], [7.155, 10.06, 23.462], [5.681, 6.562, 22.069], [0.733, 2.244, 14.627], [10.041, 7.429, 16.4], [5.017, 0.278, 12.257], [5.41, 6.798, 18.444], [9.406, 1.585, 15.135], [6.403, 5.213, 15.218], [5.937, 8.975, 16.6], [2.925, 8.874, 15.606], [4.838, 3.121, 15.269], [7.915, 4.735, 16.482], [0.928, 6.385, 15.654], [4.96, 0.323, 14.411], [2.553, 4.192, 15.894], [3.969, 9.78, 18.224], [4.244, 10.189, 16.235], [5.764, 2.449, 18.513], [3.968, 3.38, 18.0], [1.001, 9.821, 18.502], [6.3, 1.731, 15.001], [4.355, 6.256, 14.828], [3.04, 2.578, 15.155], [1.142, 1.168, 12.057], [6.339, 9.637, 11.355]]}, "structure_after_r2SCAN": {"cell_angstrom": [10.5, 10.5, 29.0], "elements": "Si O Si O Si O Si Si O O O Si O Si O O O Si O O O O Si O Si O O O O Si O O O O O O Si Si Si Si Si O O O O O Si O O O O O O O O O Si O O O Si Si O O O Si O Si O O Si Si O O Hf Hf O O Hf O Hf O O O O Hf Hf O Hf O Hf O O Hf O O O O O Hf O Hf O O O O Hf O O O O Hf O O Hf O O Hf Hf O O Hf O Hf Hf O Hf O O O Hf O O O Hf O O O O O O Hf Hf O O Ga Sn O Sn O O O O Sn O O O O Sn Sn O O Sn O Ga O O", "tags": "01010000111111011111110110011001001011101000011110000010000101001101001012122112212112211222111221112121111122121111221112221212122122122212122211111111111111111111111", "positions_angstrom": [[3.743, 9.258, 7.211], [5.175, 3.69, 10.978], [0.996, 9.025, 6.369], [4.531, 1.22, 10.649], [5.669, 6.847, 7.377], [3.729, 0.395, 7.424], [1.188, 6.043, 6.05], [9.689, 3.949, 5.818], [8.952, 9.18, 12.352], [2.683, 7.232, 12.802], [9.408, 1.844, 13.12], [8.686, 0.919, 9.238], [1.394, 7.669, 10.248], [1.558, 4.108, 10.722], [6.398, 7.084, 8.802], [7.038, 7.656, 14.045], [3.181, 2.505, 13.251], [6.256, 6.265, 13.994], [0.284, 4.413, 9.763], [8.653, 9.89, 9.806], [6.039, 5.675, 12.518], [0.969, 3.639, 12.166], [3.985, 4.706, 6.171], [6.862, 1.456, 12.759], [1.576, 2.42, 13.026], [5.349, 4.508, 5.245], [6.988, 3.467, 7.079], [8.672, 1.841, 10.589], [10.336, 1.148, 16.959], [10.188, 5.199, 8.484], [9.614, 4.097, 7.446], [1.033, 9.256, 12.645], [8.946, 6.193, 8.769], [3.477, 3.138, 6.41], [2.273, 5.494, 11.063], [4.702, 2.614, 8.491], [6.465, 4.504, 11.482], [10.232, 8.37, 12.916], [4.276, 2.684, 10.064], [4.295, 1.884, 7.107], [8.233, 2.192, 12.107], [2.595, 9.152, 6.062], [4.532, 5.652, 7.422], [8.241, 4.316, 5.113], [0.747, 9.041, 7.98], [2.696, 3.125, 10.122], [1.633, 6.85, 11.626], [7.978, 7.503, 10.778], [10.626, 6.899, 12.315], [8.18, 1.117, 6.075], [0.695, 7.567, 5.703], [9.844, 1.242, 8.084], [0.072, 10.287, 5.881], [0.232, 5.026, 5.232], [1.794, 10.157, 10.189], [2.716, 5.594, 5.646], [6.854, 4.629, 5.928], [5.634, 1.477, 6.294], [7.288, 1.22, 8.486], [7.678, 3.709, 12.213], [9.772, 1.103, 6.433], [7.965, 9.082, 11.059], [5.046, 8.304, 6.874], [3.22, 8.6, 8.604], [7.152, 5.06, 10.16], [7.628, 6.473, 9.616], [6.85, 6.189, 6.437], [1.758, 8.859, 9.241], [0.929, 5.877, 7.661], [10.278, 2.436, 5.634], [1.992, 10.244, 11.796], [7.044, 1.832, 6.99], [6.068, 1.112, 16.767], [3.8, 3.013, 21.641], [3.171, 9.64, 19.623], [2.551, 6.505, 23.228], [6.654, 4.759, 23.652], [8.207, 0.201, 15.049], [1.762, 4.905, 17.156], [1.405, 4.756, 23.654], [2.552, 3.007, 23.228], [2.548, 7.714, 19.616], [9.049, 3.006, 21.642], [8.727, 6.645, 16.182], [9.591, 8.906, 16.99], [10.463, 8.255, 22.124], [7.801, 3.007, 23.228], [10.043, 4.12, 17.187], [1.734, 1.101, 17.62], [1.407, 8.256, 23.648], [5.214, 8.259, 22.123], [6.328, 10.009, 21.838], [4.907, 4.667, 20.035], [2.953, 7.106, 14.704], [5.195, 1.716, 19.867], [1.407, 1.258, 23.651], [9.048, 6.51, 21.641], [7.841, 9.524, 18.963], [3.147, 1.105, 16.166], [6.213, 8.625, 18.426], [3.848, 4.761, 23.6], [4.185, 6.385, 19.322], [1.077, 6.504, 21.838], [3.551, 6.031, 17.26], [10.418, 1.158, 19.723], [8.268, 2.879, 15.394], [9.785, 9.81, 18.867], [10.363, 8.255, 19.972], [1.079, 3.008, 21.838], [3.798, 10.006, 21.64], [0.626, 6.536, 17.778], [10.464, 4.755, 22.125], [6.72, 4.195, 17.401], [2.446, 5.092, 19.283], [9.922, 3.015, 19.062], [8.131, 2.43, 18.751], [9.098, 1.261, 23.599], [2.55, 10.006, 23.225], [8.086, 8.678, 15.429], [10.384, 4.753, 19.992], [3.46, 9.905, 12.357], [10.464, 1.258, 22.124], [6.656, 1.257, 23.653], [7.8, 6.508, 23.227], [3.447, 3.129, 19.585], [3.849, 8.257, 23.598], [0.881, 6.544, 19.682], [3.848, 1.259, 23.593], [4.965, 8.32, 20.022], [9.095, 4.758, 23.596], [5.214, 4.759, 22.124], [2.769, 1.17, 19.408], [9.099, 8.258, 23.6], [9.048, 10.009, 21.642], [5.019, 4.812, 16.365], [6.328, 3.008, 21.839], [3.799, 6.508, 21.641], [6.657, 8.26, 23.651], [1.573, 3.056, 18.223], [1.075, 10.006, 21.838], [9.979, 8.307, 14.517], [5.216, 1.257, 22.122], [7.802, 10.008, 23.229], [6.328, 6.51, 21.837], [1.034, 2.302, 14.592], [10.456, 7.381, 16.255], [5.201, 0.28, 12.202], [5.851, 6.716, 18.15], [9.754, 1.551, 15.074], [6.828, 5.186, 15.073], [6.317, 8.94, 16.396], [3.288, 8.812, 15.476], [5.26, 3.109, 15.087], [8.337, 4.707, 16.349], [1.297, 6.302, 15.464], [5.267, 0.307, 14.296], [2.996, 4.18, 15.72], [4.434, 9.719, 18.055], [4.611, 10.131, 16.085], [6.236, 2.4, 18.339], [4.416, 3.309, 17.818], [1.481, 9.782, 18.349], [6.678, 1.686, 14.876], [4.769, 6.278, 14.738], [3.479, 2.554, 15.014], [1.334, 1.156, 12.106], [6.474, 9.55, 11.394]]}, "run_times": ["melt and quench of 2 cells with the learned potential PET-MAD, 64 runs (167 atoms): 2,105 to 6,058 s each on 4 vCPUs (AMD EPYC, Intel Xeon).", "r²SCAN relaxation, 128 runs (167 atoms): 113 to 1,350 s each on 16 vCPUs (AMD EPYC, Intel Xeon).", "HSE06 single point, 4 runs (167 atoms): 551 to 1,048 s each on 16 vCPUs (Intel Xeon)."]}